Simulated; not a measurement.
{"formula": "KAuPSeS2", "space_group": "C2/m", "property": "electric field gradients and quadrupole couplings", "method": {"name": "r²SCAN+rVV10", "program": "dft", "known_error": "These runs use's own PAW data, which differ from the ground state's."}, "notes": ["The gradients are for atoms at rest. Vzz is the tensor's principal value of largest size. A coupling is the size of eQVzz/h, for the isotope's tabulated quadrupole moment Q (Stone, IAEA, INDC(NDS)-0833, 2021).", "Spin–orbit coupling is left out, which can move the gradients at and beside Au. In our tests it moved some heavy elements' by next to nothing, and Bi's in Bi₂Se₃ by over half.", "The remaining notes are on the crystal's structure and ground state.", "The gap in r²SCAN+rVV10 is typically 20 to 30% too narrow, by our tests."], "caution": "Some of these results are doubtful; see the notes after them.", "values": {"sites": {"K": {"Vzz_1e21_V_per_m2": -0.58, "asymmetry": 0.65, "isotope": "39K", "quadrupole_coupling_size_MHz": 0.848, "highest_NQR_line_MHz": 0.453}, "Au": {"Vzz_1e21_V_per_m2": -50.4, "asymmetry": 0.12, "Vzz_axis": "towards a neighbouring S", "isotope": "197Au", "quadrupole_coupling_size_MHz": 667, "highest_NQR_line_MHz": 334}, "P": {"Vzz_1e21_V_per_m2": -1.66, "asymmetry": 0.3}, "Se": {"Vzz_1e21_V_per_m2": 50.7, "asymmetry": 0.1}, "S": {"Vzz_1e21_V_per_m2": 17.2, "asymmetry": 0.95, "isotope": "33S", "quadrupole_coupling_size_MHz": 28.8, "highest_NQR_line_MHz": 16.4}}}, "structure": {"cell": {"a": 12.072, "b": 6.875, "c": 7.892, "beta": 115.69}, "sites": [["K", "4i", 0.2041, 0, 0.7219], ["Au", "4g", 0, 0.2449, 0], ["P", "4i", 0.4735, 0, 0.3445], ["Se", "4i", 0.2778, 0, 0.1893], ["S", "8j", 0.0619, 0.2513, 0.3204]], "relaxed_in": "r²SCAN+rVV10", "starting_structure": "a calculated one from the Open Quantum Materials Database"}, "ground_state": {"method": "r²SCAN+rVV10", "program": "dft", "energy_above_hull_meV_per_atom": 2, "magnetic_order": "none"}, "notes_on_the_results": {"notes": ["By Löwdin's projections in the DFT code, Au's d orbitals hold 9.69 electrons, and dxy + dx²−y² − (dxz + dyz)/2 − dz² is +0.24, with z along the axis of Vzz. These counts move charge from anions to cations, so they compare only between sites with like neighbours, and to about 0.03 electron. A positive imbalance makes Vzz more positive, but uneven p orbitals, which aren't counted, often outweigh it.", "The gradient at Au is less sure than the known error says. Those of linear gold(I) were 11 to 38% too small, and those of square-planar gold(III) up to 1.9 mm/s off, most of all where the measured one is near zero.", "Where the asymmetry is near 1, Vzz's sign and axis say little."]}, "run_times": {"this_property": ["r²SCAN+rVV10 single point with electric field gradients (12 atoms, 144 k-points): 17 s on 4 vCPUs (Intel Xeon).", "r²SCAN+rVV10 single point (12 atoms, 144 k-points): 7 s on 16 vCPUs (AMD EPYC).", "Together these used 3.0 vCPU-minutes."]}}